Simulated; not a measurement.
{"formula": "BaPdGa", "space_group": "P2_13", "property": "plasma frequency and Fermi velocity", "method": {"name": "r²SCAN", "program": "The DFT code and BoltzTraP2 26.3.1", "known_error": "In our tests on 28 metals, its plasma frequencies missed the measured ones by 13% in the median and were mostly too high, most of all in the magnets Fe and FeSn, at 1.7 and 2.6 times the measured."}, "notes": ["BoltzTraP2 interpolated the bands from 48 irreducible k-points. The sums over the Fermi surface are at 300 K, without spin–orbit coupling. The plasma frequency is Drude's, unscreened. All electrons are taken to have one mean free path λ, which isn't calculated. Correlations that make electrons heavier are left out."], "values": {"plasma_frequency_eV": 3.09, "rms_fermi_velocity_1e5_m_per_s": 4.01, "resistivity_times_mean_free_path_1e-16_ohm_m2": 22.7}, "structure": {"cell": {"a": 6.892}, "sites": [["Ba", "4a", 0.0962, 0.0962, 0.0962], ["Pd", "4a", 0.8361, 0.8361, 0.8361], ["Ga", "4a", 0.4016, 0.4016, 0.4016]], "relaxed_in": "r²SCAN", "starting_structure": "a calculated one from the Alexandria database"}, "ground_state": {"method": "r²SCAN", "program": "dft", "energy_above_hull_meV_per_atom": 0, "magnetic_order": "none"}, "notes_on_the_results": {"notes": ["On their own k-mesh, these sums have 0.62 states per eV and atom at the Fermi level."]}, "run_times": {"this_property": ["r²SCAN single point with band energies (12 atoms, 128 k-points, bands at 22 k-points): 25 s on 4 vCPUs (AMD EPYC).", "r²SCAN single point with band energies, 2 runs (12 atoms, 128 k-points): 14 s (bands at 48 k-points) and 36 s (bands at 320 k-points) on 16 vCPUs (AMD EPYC).", "BoltzTraP2, band interpolation and Boltzmann transport, 2 runs (12 atoms, 6 bands): 3 s (22 irreducible k-points) and 3 s (48 irreducible k-points) on 4 vCPUs (AMD EPYC).", "Together these used 15 vCPU-minutes."]}}